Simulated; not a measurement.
{"fragment": "Ir(hfac)(CO)2", "formula": "IrC7HO4F6", "covered_by": "hfac*, 2 in the cell, or 1.2 a nm²", "abbreviations": {"hfac": "hexafluoroacetylacetonate, C5HO2F6"}, "face": "Ir(111)", "about": "Part of a network of reactions for the thermal atomic layer deposition of Ir on itself. The slab was cut from the crystal at rev-vdW-DF2's lattice (a = 3.859 Å), and is 11.1 Å thick, with its lowest 67% of atoms held. In rev-vdW-DF2's tests of this slab with Cl, CO and an adatom, a finer k-mesh than the energies' moved an energy of adsorption by up to 0.02 eV (1.0%), a wider cell (where the site was the same) by 0.05 eV (2.3%), and more held layers by 0.06 eV (2.9%), where the percentages are of those energies' mean size.", "method": "Plane-wave PAW DFT in our DFT code. rev-vdW-DF2 made the structures and vibrations, from starts that learned potentials proposed, and r²SCAN+rVV10, optB88-vdW and RPBE are single points on those structures. optB88-vdW is close kin to rev-vdW-DF2, so their agreement shows little. RPBE has no dispersion, so it binds large fragments too weakly, to the slab and to each other. A star marks what is adsorbed. Energies are electronic, with no zero-point energy unless they say so. PET-MAD ran with D3 dispersion. The slab is Ir150, with its lowest 100 atoms held, in a cell of 1.61 nm² by 30 Å, with a dipole correction. Its k-mesh is 2×2 shifted for structures and 3×3 shifted for energies, which are extrapolated from a Gaussian smearing of 0.2 eV. Each energy had a search for lower electronic states. rev-vdW-DF2's also tested for a magnet, and the other methods have spin only where it found one. In a bond or a structure the slab's atoms are marked (s) and the layer's (l), and z is from the slab's highest atom under the layer alone. Atoms count as bonded within 1.22 times the sum of their covalent radii plus 0.1 Å, and hollows of different stacking aren't told apart. Wavenumbers are with the slab held still, so by the reduced mass the stretch of a bond to one of its atoms is too low, by up to about half where that atom is much the lighter. The layer is held still too, so the stretch of a heavy atom's bond to one of its light atoms can be several times too low. The layer's copies are spectators, and whatever the equation names is added to them. Every structure has that same count, which stay whole on the slab but are arranged anew, and its energy is taken against the layer alone, as its own search arranged it, which needn't be the lowest way. What is added can squeeze the spectators into the rest of a small cell, which can cost more than on a wide face at this coverage. Only a metal atom that is added, bare or in a complex, may bond to spectators, and not if one of its ligands is their like. Any other bond to one counts as another species, and so as another step. Whether such a layer would form, or last at a process's temperature, isn't tested here.", "the_layer_alone_in_rev-vdW-DF2": {"copies_by_their_bonds": {"C to 1 Ir (×2); O to 1 Ir (×2)": 2}}, "known_errors": ["Against 9 binding energies of H, O and small molecules on Ru, Rh and Ir, derived from measurements, the mean absolute error was 0.33 eV (29% of the mean size) in rev-vdW-DF2, 0.49 (43%) in r²SCAN+rVV10, 0.33 (29%) in optB88-vdW and 0.29 (25%) in RPBE. In rev-vdW-DF2, all of them were too strong. RPBE's error is mostly that of NH₃ and two alkanes, which it binds too weakly or not at all. In rev-vdW-DF2, 7 differences between them of over 0.2 eV (0.61 on average) were 25% off, and 100% had the right sign. So rev-vdW-DF2 missed our pass mark (0.2 eV and 25%, with differences under 50% off and 85% right in sign). Trends between faces are barely tested. No measured case had a halogen, a precursor or a large ligand, or was on Mo or a compound.", "In all 26 whole reactions that were checked against tabulated enthalpies (of metal halides, carbonyls and RuO₄), all four methods put the way from the gaseous precursor to the film too far uphill, by a mean 1.6 to 1.9 eV a molecule (47% to 57% of the mean size). Their spread doesn't show this error, and how it's shared among the steps is unknown.", "That check is of clean faces. Among spectators only two values were checked, water's binding among O on Ru and CO's barrier to burning among O on Rh (with 0.44 of a layer, against the measured 0.5), and the mean absolute error was 0.18 eV (20% of the mean size) in rev-vdW-DF2, 0.33 (37%) in r²SCAN+rVV10, 0.18 (21%) in optB88-vdW and 0.27 (30%) in RPBE. These are too few for a pass.", "A lower arrangement may exist. A fragment that is no step's reactant has seldom had such a start.", "Of 161 random states and tops on covered faces, a search twice as long from another seed found one lower by over 0.1 eV for 29 (18%), by 1.12 eV at most, and only a higher one for 25. It found one for 1 of the 2 that had none.", "In 14 random cases with no spin in the narrower cells, VASP's r²SCAN+rVV10 gave the saddles' heights over their two ends within 0.008 eV of this program's on average (1.0% of their mean size), and 0.04 eV at worst."], "search": "The learned potential PET-MAD relaxed 56 starts, and then 48 changes to the lowest. The starts brought the free molecule down onto the layer or into a hole in it, or took its poses from the clean face, so a lower form may lie behind a barrier. Another learned potential relaxed the lowest again. DFT relaxed 4 of the proposed structures.", "reaction": "Ir(hfac)(CO)2(g) → Ir(hfac)(CO)2*", "its_energy_eV": {"covered": {"rev-vdW-DF2": -2.84, "r²SCAN+rVV10": -3.51, "optB88-vdW": -3.04, "RPBE": -0.49, "range": "3.02 eV, 122% of their mean size (0.67 eV without RPBE)", "signs": "agree"}, "clean": {"rev-vdW-DF2": -2.85, "r²SCAN+rVV10": -3.62, "optB88-vdW": -2.84, "RPBE": -0.07}}, "rise_from_the_clean_face_eV": {"rev-vdW-DF2": 0.0, "r²SCAN+rVV10": 0.1, "optB88-vdW": -0.2, "RPBE": -0.42, "range": "0.52 eV, 289% of their mean size (0.30 eV without RPBE)", "signs": "differ"}, "entrance": "PET-MAD pressed the molecule through the layer onto the slab and lifted it off in several ways, and DFT relaxed only the highest point of the lowest one or two, with the height of its centre held and springs that keep its bonds from stretching far, which can raise it. A point whose layer then moved by over 0.8 Å is passed over, so the easiest way in may be lower. It lay 5.6 Å from the slab, and at -0.22 eV against the free molecule in rev-vdW-DF2. So no clear barrier over the gas was seen, but the potential may hide one further in. The layer moved by up to 0.4 Å in that relaxation, so a point further in may lie higher.", "in_rev-vdW-DF2": {"bonded": "Ir to 3 Ir; C to 1 Ir (×2)", "bonded_on_the_clean_face": "Ir to 3 Ir; C to 1 Ir (×4)", "bonds_to_the_slab_Å": {"Ir1–Ir(s)": [2.6, 2.72, 2.73], "C2–Ir(s)": [1.95], "C4–Ir(s)": [1.94]}, "own_bonds_Å": {"Ir1–C2": 2.07, "C2–O3": 1.18, "Ir1–C4": 2.07, "C4–O5": 1.18, "Ir1–O6": 2.05, "O6–C7": 1.28, "C7–C8": 1.39, "C8–C10": 1.39, "Ir1–O11": 2.04, "C10–O11": 1.28, "C10–C12": 1.54, "C12–F13": 1.34, "C12–F14": 1.35, "C12–F15": 1.35, "C7–C16": 1.54, "C16–F17": 1.35, "C16–F18": 1.34, "C16–F19": 1.35}, "bader_charge_e": -0.22, "bader_charges_e": {"Ir1": 0.74, "C2": 0.83, "O3": -1.06, "C4": 0.83, "O5": -1.06, "O6": -1.04, "C7": 0.79, "C8": 0.03, "C10": 0.78, "O11": -1.04, "C12": 1.8, "F13": -0.62, "F14": -0.62, "F15": -0.61, "C16": 1.79, "F17": -0.62, "F18": -0.62, "F19": -0.61}, "work_function_eV": {"the_layer_alone": 6.06, "with_it": 5.79}, "wavenumbers_cm-1": "28 32 36 44 49 64 69 74 87 93 110 125 134 155 187 209 221 228 243 253 262 318 347 389 397 431 448 478 486 488 500 505 510 532 583 590 665 690 722 740 802 826 934 1078 1095 1100 1124 1139 1154 1202 1285 1412 1535 1553 1816 1831 3156", "to_the_nearest_spectators_Å": ["F13–F(l) 2.63", "O5–F(l) 2.81"], "structure_Å": "Ir1 0.00 0.00 2.14; C2 -0.51 -2.00 2.04; O3 -0.77 -2.71 2.94; C4 -1.98 0.58 2.02; O5 -2.70 0.70 2.94; O6 1.58 -0.72 3.24; C7 2.14 -0.10 4.20; C8 1.90 1.19 4.67; H9 2.48 1.55 5.51; C10 0.96 2.03 4.09; O11 0.16 1.78 3.12; C12 0.77 3.46 4.62; F13 0.87 4.34 3.60; F14 1.69 3.78 5.55; F15 -0.45 3.59 5.17; C16 3.25 -0.93 4.90; F17 3.30 -0.65 6.22; F18 3.03 -2.25 4.75; F19 4.45 -0.63 4.37; Ir(s) -1.69 0.69 0.11; Ir(s) -0.28 -1.79 0.11; Ir(s) 1.07 0.67 -0.13; F(l) 0.23 6.88 3.29; F(l) -4.67 2.07 4.40"}, "run_times": ["a search for a fragment's layers with the learned potential PET-MAD (234 atoms): 5,997 s on 16 vCPUs (AMD EPYC).", "anneals by molecular dynamics, and relaxations with a learned potential, and not DFT (178 atoms): 130 s on one shared H100.", "relaxations with a learned potential, and not DFT, 2 runs (178 to 197 atoms): 2 to 3 s each on one shared H100.", "rev-vdW-DF2 relaxation of a slab in our DFT code, 8 runs (178 to 197 atoms): 619 to 2,019 s each on 16 vCPUs (AMD EPYC, Intel Xeon).", "a run of our DFT code that needed more memory, 5 runs (178 to 197 atoms): 327 to 454 s each on 16 vCPUs (AMD EPYC, Intel Xeon).", "a run of our DFT code that needed more memory, 2 runs (178 to 197 atoms): 1,292 to 1,767 s each on 32 vCPUs (AMD EPYC).", "rev-vdW-DF2 single point on a slab in our DFT code, with a search for lower electronic states, 2 runs (178 to 197 atoms): 869 to 1,081 s each on 60 vCPUs (AMD EPYC, Intel Xeon).", "a search for a fragment's poses with the learned potential PET-MAD (169 atoms): 2,943 s on 16 vCPUs (AMD EPYC).", "a search for a fragment's poses among spectators with the learned potential PET-MAD (197 atoms): 3,248 s on 16 vCPUs (AMD EPYC).", "rev-vdW-DF2 single point on a slab in our DFT code, with a search for lower electronic states, 3 runs (178 to 197 atoms): 915 to 1,873 s each on 32 vCPUs (AMD EPYC).", "r²SCAN+rVV10 single point on a slab in our DFT code, with a search for lower electronic states, 4 runs (178 to 197 atoms): 672 to 3,624 s each on 16 vCPUs (AMD EPYC, Intel Xeon).", "optB88-vdW single point on a slab in our DFT code, with a search for lower electronic states, 4 runs (178 to 197 atoms): 376 to 1,969 s each on 16 vCPUs (AMD EPYC, Intel Xeon).", "RPBE single point on a slab in our DFT code, with a search for lower electronic states, 4 runs (178 to 197 atoms): 245 to 498 s each on 16 vCPUs (AMD EPYC, Intel Xeon).", "rev-vdW-DF2 single point on a slab in our DFT code, with a search for lower electronic states, 2 runs (178 atoms): 206 to 268 s each on 16 vCPUs (Intel Xeon).", "rev-vdW-DF2 force constants of an adsorbate by finite differences in our DFT code, 4 runs (197 atoms): 2,049 to 4,780 s each on 16 vCPUs (AMD EPYC, Intel Xeon).", "rev-vdW-DF2 relaxation with a molecule's height held in our DFT code, with the learned potential PET-MAD choosing the steps, 2 runs (197 atoms): 1,423 to 1,503 s each on 16 vCPUs (AMD EPYC)."]}